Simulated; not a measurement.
{"formula": "Sc4Co2PdZn", "space_group": "R-3m", "property": "relaxed structure and formation energy", "method": {"name": "r²SCAN", "program": "dft", "known_error": "On magnetic metals in our tests, it missed measured formation enthalpies by 0.08 eV per atom and volumes by 2% on average. Its competing phases and elements may have used any of our builds. Put on one zero, their energies agreed within 0.13 meV per atom in nine of ten, but about one magnetic run in fifty ended in another state."}, "notes": ["A learned potential took the relaxation's first steps, and DFT finished it. No distortion of lower symmetry was looked for, except any that an order of spins or orbitals brings, so the crystal may be unstable against one.", "The hull is built from a list of measured and predicted phases of these elements, in the same method. Most of those were relaxed by a learned potential and then loosely by DFT, which in a few left the potential's cell as it was.", "In our tests the cohesive energies of 22 transition metals missed by 0.4 eV per atom on average, and a compound carries its elements' errors in proportion.", "The states at the Fermi level are averaged over about 0.1 eV.", "A label such as Sc1 counts that element's sites, in the structure's order.", "Our list of phases has no other structure of this formula, so none was compared.", "r²SCAN puts the magnetic metals Cr, Fe and Co too low in energy beside many of their compounds, so one that has been made can seem unstable, most of all where that element is among its competing phases. In our tests, the formation energies of CoSb, Co₂P, Zr₂Co, HfCo₂, FeGe, FeSi and Cr₃Si lay about 0.1 to 0.2 eV per atom above measured ones, but those of Pt's alloys with Cr or Fe (CrPt₃, FePt, FePt₃ and Fe₃Pt) lay about as far below.", "r²SCAN can give a metal moments that are too large, or that the real one lacks, and can choose the wrong order."], "caution": "Some of these results are doubtful; see the notes after them.", "structure": {"cell": {"a": 4.577, "c": 22.464}, "sites": [["Sc", "6c", 0, 0, 0.1247], ["Sc", "6c", 0, 0, 0.375], ["Co", "6c", 0, 0, 0.2494], ["Pd", "3a", 0, 0, 0], ["Zn", "3b", 0, 0, 0.5]], "relaxed_in": "r²SCAN", "before_relaxation": {"source": "a calculated one from the Alexandria database", "space_group": "R-3m", "cell": {"a": 4.56, "c": 22.406}, "sites": [["Sc", "6c", 0, 0, 0.1246], ["Sc", "6c", 0, 0, 0.3747], ["Co", "6c", 0, 0, 0.2494], ["Pd", "3a", 0, 0, 0], ["Zn", "3b", 0, 0, 0.5]]}}, "values": {"formation_energy_eV_per_atom": -0.46, "energy_above_hull_meV_per_atom": 47, "cohesive_energy_eV_per_atom": 4.35, "band_gap_eV": 0.0, "states_at_fermi_level_per_eV_per_atom": 0.51, "unenhanced_sommerfeld_coefficient_mJ_per_K2_per_mol_of_atoms": 1.21, "density_g_per_cm3": 5.74, "volume_Å3_per_atom": 16.98, "magnetic_order": "antiferromagnetic", "kind_of_order_is_decided_in_this_method": true, "net_moment_μB_per_formula_unit": 0.0, "dimensions_of_bonding": 3, "is_polar": false, "nearest_neighbours_Å": {"Sc–Co": 2.8, "Sc–Pd": 2.8, "Sc–Zn": 2.81}, "neighbours": {"Sc1": "4 Co at 2.80 Å, 1 Pd at 2.80 Å, 3 Zn at 2.81 Å and 6 Sc at 3.24 Å", "Sc2": "3 Pd at 2.80 Å, 4 Co (3 at 2.81 and 1 at 2.82 Å), 1 Zn at 2.81 Å and 6 Sc at 3.24 Å", "Co": "8 Sc (4 at 2.80, 3 at 2.81 and 1 at 2.82 Å), 3 Zn at 3.23 Å and 3 Pd at 3.25 Å", "Pd": "8 Sc at 2.80 Å and 6 Co at 3.25 Å", "Zn": "8 Sc at 2.81 Å and 6 Co at 3.23 Å"}, "lowest_mixture_of_other_formulas": [{"formula": "Sc2CoPd", "space_group": "P4/mmm", "share_of_atoms": 0.5, "formation_energy_eV_per_atom": -0.637, "structure_is_from": "Alexandria"}, {"formula": "Sc2CoZn", "space_group": "P4/mmm", "share_of_atoms": 0.5, "formation_energy_eV_per_atom": -0.376, "structure_is_from": "Alexandria"}], "energy_above_that_mixture_meV_per_atom": 47}, "notes_on_the_results": {"notes": ["The formation energy is relative to hcp Sc (ferromagnetic in r²SCAN, unlike the real metal; the moments lower that metal by about 40 meV per Sc atom), ferromagnetic fcc Co (lower in r²SCAN than its usual form), fcc Pd (ferromagnetic in r²SCAN, unlike the real metal; the moments lower that metal by about 10 meV per Pd atom) and hcp Zn.", "In its magnetic order, a distortion shifts atoms by up to 0.01 Å, which is averaged out in the structure that is given."]}, "run_times": {"relaxation_and_ground_state": ["The learned potential PET-OMat, first guess at the structure, which DFT may not use (8 atoms): 8 s on 4 vCPUs (AMD EPYC).", "r²SCAN single point, 6 runs: from 15 s (8 atoms, 64 k-points, spin-polarised) to 51 s (16 atoms, 128 k-points, spin-polarised, light settings) on 4 vCPUs (Intel Xeon), summing to 2.9 min.", "r²SCAN single point, 8 runs (spin-polarised): from 9 s (16 atoms, 128 k-points, light settings) to 49 s (16 atoms, 384 k-points) on 16 vCPUs, summing to 2.6 min.", "r²SCAN relaxation, 3 runs (spin-polarised): from 10 s (8 atoms, 256 k-points, 5 steps) to 58 s (16 atoms, 384 k-points, 4 steps) on 16 vCPUs, summing to 1.8 min.", "r²SCAN single point with band energies (16 atoms, 384 k-points, bands at 276 k-points, spin-polarised): 39 s on 16 vCPUs (AMD EPYC).", "Together these used 94 vCPU-minutes."]}}